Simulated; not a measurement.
{"step": "SiH2I2* → SiH2I* + I*", "covered_by": "dmap*, 3 in the cell, or 1.9 a nm²", "abbreviations": {"dmap": "1-dimethylamino-2-propoxide, C5H12NO"}, "face": "NiSi(111)", "about": "Part of a network of reactions for the thermal atomic layer deposition of NiSi on itself. The slab was cut from the crystal at rev-vdW-DF2's lattice (a = 5.156, b = 3.364, c = 5.600 Å), and is 8.2 Å thick, with its lowest 57% of atoms held and Ni and Si outermost. In rev-vdW-DF2 it had the lowest surface energy, by only 1 to 3%, of 39 endings of 9 low-index faces that aren't polar, each in its smallest cell, at chemical potentials midway between those of the film's equilibria with its two neighbouring solids. In rev-vdW-DF2's tests of this slab with Cl, CO and an adatom, a finer k-mesh than the energies' moved an energy of adsorption by up to 0.01 eV (0.8%), a wider cell (where the site was the same) by 0.009 eV (0.7%), and more held layers by 0.03 eV (2.3%), where the percentages are of those energies' mean size.", "method": "Plane-wave PAW DFT in our DFT code. rev-vdW-DF2 made the structures and vibrations, from starts that learned potentials proposed, and r²SCAN+rVV10, optB88-vdW and RPBE are single points on those structures. optB88-vdW is close kin to rev-vdW-DF2, so their agreement shows little. RPBE has no dispersion, so it binds large fragments too weakly, to the slab and to each other. A star marks what is adsorbed. Energies are electronic, with no zero-point energy unless they say so. PET-MAD ran with D3 dispersion. The slab is Ni56Si64, with its lowest 68 atoms held, in a cell of 1.54 nm² by 27.5 Å, with a dipole correction. Its k-mesh is 2×2 shifted for structures and 3×3 shifted for energies, which are extrapolated from a Gaussian smearing of 0.2 eV. Each energy had a search for lower electronic states. rev-vdW-DF2's also tested for a magnet, and the other methods have spin only where it found one. In a bond or a structure the slab's atoms are marked (s) and the layer's (l), and z is from the slab's highest atom under the layer alone. Atoms count as bonded within 1.22 times the sum of their covalent radii plus 0.1 Å, and hollows of different stacking aren't told apart. Wavenumbers are with the slab held still, so by the reduced mass the stretch of a bond to one of its atoms is too low, by up to about half where that atom is much the lighter. The layer is held still too, so the stretch of a heavy atom's bond to one of its light atoms can be several times too low. The layer's copies are spectators, and whatever the equation names is added to them. Every structure has that same count, which stay whole on the slab but are arranged anew, and its energy is taken against the layer alone, as its own search arranged it, which needn't be the lowest way. What is added can squeeze the spectators into the rest of a small cell, which can cost more than on a wide face at this coverage. Only a metal atom that is added, bare or in a complex, may bond to spectators, and not if one of its ligands is their like. Any other bond to one counts as another species, and so as another step. Whether such a layer would form, or last at a process's temperature, isn't tested here. Each reactant and product is at its lowest found, in a cell of its own with the whole layer. But SiH2I2* was sought by landing the free molecule, so a lower form may lie behind a barrier. A path may pass through such a form, and the values still count from the given one.", "the_layer_alone_in_rev-vdW-DF2": {"copies_by_their_bonds": {"N to 1 Si; O to 1 Si": 3}}, "search": "The learned potential PET-MAD began 18 scans and 40 guesses with the bonds half made, tried tops in 80 further arrangements of the spectators, and refined the lowest. DFT tried 2 of its lowest paths, and a lower one may exist. Moves between sites, of the spectators too, are taken to be faster than the step.", "known_errors": ["Against 15 barriers of small molecules on Ru, Rh, Ir and NiAl, derived from measurements (three are those of functionals that match molecular beams, one of them RPBE), the mean absolute error was 0.41 eV (46% of the mean size) in rev-vdW-DF2, 0.50 (55%) in r²SCAN+rVV10, 0.35 (39%) in optB88-vdW and 0.16 (18%) in RPBE. On average rev-vdW-DF2 put the 7 from the gas 0.56 eV (77%) too low, the 5 splittings on the surface 0.29 eV (31%) too low and the 3 recombinations 0.28 eV (22%) too high. In rev-vdW-DF2, 29 differences between them of over 0.2 eV (0.87 on average) were 58% off, and 86% had the right sign. So rev-vdW-DF2 missed our pass mark (0.2 eV and 25%, with differences under 50% off and 85% right in sign). RPBE met it. Trends between faces are barely tested. No measured case had a halogen, a precursor or a large ligand, or was on Mo or a silicide.", "That check is of clean faces. Among spectators only two values were checked, water's binding among O on Ru and CO's barrier to burning among O on Rh (with 0.44 of a layer, against the measured 0.5), and the mean absolute error was 0.18 eV (20% of the mean size) in rev-vdW-DF2, 0.33 (37%) in r²SCAN+rVV10, 0.18 (21%) in optB88-vdW and 0.27 (30%) in RPBE. These are too few for a pass.", "A lower arrangement may exist. A fragment that is no step's reactant has seldom had such a start.", "Of 161 random states and tops on covered faces, a search twice as long from another seed found one lower by over 0.1 eV for 29 (18%), by 1.12 eV at most, and only a higher one for 25. It found one for 1 of the 2 that had none.", "In 14 random cases with no spin in the narrower cells, VASP's r²SCAN+rVV10 gave the saddles' heights over their two ends within 0.008 eV of this program's on average (1.0% of their mean size), and 0.04 eV at worst."], "outcome": "The top is a saddle that was converged on DFT's forces, with a negative curvature along its mode. DFT relaxations from its two sides gave the structures before and after it. Those could stop at 0.05 eV/Å, so either may be a shelf and no true minimum.", "top_above_the_reactants_eV": {"covered": {"r²SCAN+rVV10": 0.27, "optB88-vdW": 0.21, "RPBE": 0.29}}, "top_above_the_free_molecule_eV": {"covered": {"r²SCAN+rVV10": -0.75, "optB88-vdW": -0.82, "RPBE": 0.45, "signs": "differ, but only by RPBE's"}}, "top_above_the_products_eV": {"covered": {"rev-vdW-DF2": 1.65, "r²SCAN+rVV10": 1.71, "optB88-vdW": 1.76, "RPBE": 2.66, "range": "1.01 eV, 52% of their mean size (0.11 eV without RPBE)"}}, "reaction_energy_eV": {"covered": {"rev-vdW-DF2": -1.45, "r²SCAN+rVV10": -1.44, "optB88-vdW": -1.55, "RPBE": -2.37, "range": "0.93 eV, 55% of their mean size (0.11 eV without RPBE)", "signs": "agree"}}, "entrance": "PET-MAD pressed the molecule through the layer onto the slab and lifted it off in several ways, and DFT relaxed only the highest point of the lowest one or two, with the height of its centre held and springs that keep its bonds from stretching far, which can raise it. A point whose layer then moved by over 0.8 Å is passed over, so the easiest way in may be lower. It lay 3.2 Å from the slab, and at -0.47 eV against the free molecule in rev-vdW-DF2. So no clear barrier over the gas was seen, but the potential may hide one further in. The layer moved by up to 0.4 Å in that relaxation, so a point further in may lie higher.", "rates": {"about": "By transition-state theory, at kT/h over the highest in free energy of the top and the two sides, with no tunnelling, diffusion or count of equivalent paths. Where two fragments meet, a constant is per site, and is to be multiplied by both coverages. The adsorbate's atoms vibrate harmonically on a rigid slab, with imaginary modes and those under 50 cm⁻¹ raised to that, which understates the entropy of what is loosely bound. They leave out the layer's own vibrations and the entropy of its arrangements.", "°C": [200, 300, 400], "forward": {"rev-vdW-DF2_zero_point_change_to_the_top_eV": 0.0, "rev-vdW-DF2_prefactor_over_the_top_at_300_°C_per_s": "1.9e+12", "log10_rate_constant_per_s": {"rev-vdW-DF2": [10.2, 10.6, 10.8], "r²SCAN+rVV10": [9.4, 9.9, 10.3], "optB88-vdW": [10.1, 10.5, 10.8], "RPBE": [9.2, 9.7, 10.1], "range": [1.0, 0.9, 0.7], "range_without_RPBE": [0.8, 0.7, 0.5]}}, "backward": {"rev-vdW-DF2_zero_point_change_to_the_top_eV": -0.03, "rev-vdW-DF2_prefactor_over_the_top_at_300_°C_per_s": "1.7e+12", "log10_rate_constant_per_s": {"rev-vdW-DF2": [-5.0, -2.0, 0.1], "r²SCAN+rVV10": [-5.7, -2.5, -0.3], "optB88-vdW": [-6.2, -3.0, -0.7], "RPBE": [-15.8, -10.9, -7.5], "range": [10.8, 8.9, 7.6], "range_without_RPBE": [1.2, 1.0, 0.8]}}, "from_the_gas": {"about": "Of an ideal gas that is trapped at every collision, and then either leaves or takes this step, on 15 sites a nm². It assumes a free way to where the path begins, which may be a ready hole in the layer, so the real chance may be orders of magnitude lower.", "collisions_per_site_and_s_at_10_Pa": [4800.0, 4400.0, 4000.0], "log10_chance_per_collision_if_the_way_in_is_free": {"rev-vdW-DF2": [0.0, 0.0, -0.2], "r²SCAN+rVV10": [0.0, 0.0, 0.0], "optB88-vdW": [0.0, 0.0, 0.0], "RPBE": [-9.7, -8.7, -8.0], "range": [9.7, 8.7, 8.0], "range_without_RPBE": [0.0, 0.0, 0.2]}}}, "in_rev-vdW-DF2": {"apart": {"SiH2I2*": "Si to 1 Ni and 1 Si; H to 1 Ni", "I*": "I to 1 Si", "SiH2I*": "Si to 1 Si"}, "along_the_path": {"before": {"eV_against_the_top_on_the_structures_mesh": -0.19, "parting_Si2–I5_Å": 2.54, "bonded": "Si to 1 Ni and 1 Si; H to 1 Ni"}, "top": {"eV_against_the_top_on_the_structures_mesh": 0.0, "parting_Si2–I5_Å": 2.99, "bonded": "Si to 1 Ni and 1 Si; H to 1 Ni"}, "after": {"eV_against_the_top_on_the_structures_mesh": -0.39, "parting_Si2–I5_Å": 4.15, "bonded": "Si to 1 Ni and 1 Si; H to 1 Ni; I to 2 Ni and 1 Si"}}, "at_the_top": {"bonds_to_the_slab_Å": {"Si2–Si(s)": [2.36], "Si2–Ni(s)": [2.56], "H3–Ni(s)": [1.66]}, "own_bonds_Å": {"I1–Si2": 2.62, "Si2–H3": 1.61, "Si2–H4": 1.52, "Si2–I5": 2.99}, "bader_charge_e": -0.6, "bader_charges_e": {"I1": -0.47, "Si2": 1.48, "H3": -0.53, "H4": -0.64, "I5": -0.45}, "work_function_eV": {"the_layer_alone": 2.56, "with_it": 3.94}, "wavenumbers_cm-1": "43i 26 36 41 59 84 141 185 340 360 592 774 1288 1461 1958", "to_the_nearest_spectators_Å": ["Si2–H(l) 3.20", "I5–H(l) 3.44", "I5–O(l) 3.68"], "structure_Å": "I1 0.00 0.00 4.40; Si2 0.47 0.90 1.99; H3 0.22 -0.60 1.46; H4 -0.86 1.62 1.98; I5 3.38 0.96 2.72; Ni(s) 0.19 -0.42 -0.19; Si(s) 1.41 1.62 -0.04; H(l) -0.43 3.41 3.76; H(l) 6.26 2.77 2.21; O(l) 4.91 -2.17 1.51"}}, "notes": ["On the clean face's lowest proposed path DFT found no saddle, as it only falls towards the products, so there is no top to compare.", "Some of the clean face's values are from a cell of another width.", "In RPBE the reactant lies above the free molecule at this structure, so barriers and rates from that state mean little there."], "run_times": ["a search for a fragment's layers with the learned potential PET-MAD (272 atoms): 9,160 s on 16 vCPUs (AMD EPYC).", "anneals by molecular dynamics, and relaxations with a learned potential, and not DFT (177 atoms): 153 s on one shared H100.", "relaxations with a learned potential, and not DFT (177 atoms): 2 s on one shared H100.", "rev-vdW-DF2 relaxation of a slab in our DFT code, 4 runs (177 atoms): 172 to 348 s each on 16 vCPUs (AMD EPYC).", "rev-vdW-DF2 single point on a slab in our DFT code, with a search for lower electronic states, 4 runs (177 to 182 atoms): 72 to 1,631 s each on 16 vCPUs (AMD EPYC, Intel Xeon).", "a search for a fragment's poses with the learned potential PET-MAD (125 atoms): 638 s on 16 vCPUs (Intel Xeon).", "a search for a step's saddles with the learned potential PET-MAD, 2 runs (125 to 182 atoms): 2,017 to 3,010 s each on 16 vCPUs (AMD EPYC).", "a search for a fragment's poses among spectators with the learned potential PET-MAD (182 atoms): 2,554 s on 16 vCPUs (Intel Xeon).", "rev-vdW-DF2 search for a saddle and its ends in our DFT code, with the learned potential PET-MAD choosing the steps (182 atoms): 6,184 s on 16 vCPUs (Intel Xeon).", "r²SCAN+rVV10 single point on a slab in our DFT code, with a search for lower electronic states, 2 runs (177 to 182 atoms): 1,025 to 1,168 s each on 16 vCPUs (Intel Xeon).", "optB88-vdW single point on a slab in our DFT code, with a search for lower electronic states, 2 runs (177 to 182 atoms): 128 to 253 s each on 16 vCPUs (Intel Xeon).", "RPBE single point on a slab in our DFT code, with a search for lower electronic states, 2 runs (177 to 182 atoms): 108 to 184 s each on 16 vCPUs (Intel Xeon).", "rev-vdW-DF2 force constants of an adsorbate by finite differences in our DFT code (182 atoms): 779 s on 16 vCPUs (AMD EPYC)."]}